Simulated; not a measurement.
{"material": "amorphous SiO₂/largely crystalline HfO₂ with an oxide layer of 75% P and 25% Nb", "family": "dipole layers between amorphous silica and largely crystalline hafnia", "design": {"dopant": "Nb", "codopant": "P", "share": 75}, "added_cations_1e14_per_cm2": {"Nb": 1.81, "P": 5.44}, "method": "Learned potentials made this structure. NEP89 quenched the two films, and PET-MAD relaxed them, and then, with every mass set to 25 u, melted the middle of the stack at 5000 K, held it at 3200 K for 4.5 ps, cooled it to 1400 K in 9 ps and then to 100 K, and relaxed it. r²SCAN at 500 eV (PAW, Γ point, dipole correction) then relaxed it for up to 12 steps, towards 0.12 eV/Å. Atoms tagged 0 stayed where the potentials put them, and those tagged 2 moved as one body. The undoped stacks' and crystalline oxides' values were calculated beforehand in the DFT code, with the same PAW files. A threshold shift is the vacuum step of a blank, which is the same stack with a layer of HfO₂, less this stack's. Each film's order is measured by the strongest Bragg peak of its outermost 12 cations, which is 1 in a perfect crystal. With only that many atoms, even a glass has a sizeable peak by chance. They are mostly atoms that are held during the melt, so either film can be less ordered nearer the layer. A cell counts only if a chain of bonds to oxygen joins the silica to the hafnia. By our own rule, a bond is within 1.25 times the sum of two covalent radii, or 3.1 Å for Ag, Cd, Hg, Tl, Pb, Bi and Po. This test wasn't applied to the blank's cells, or to those of the check against measurements. In trials with P alone, no chain of bonds joined the silica to the hafnia in 3 of 16 cells. The shift of such a cell is that of two separate faces with the oxide between them, and not of a bonded gate stack.", "check_against_measurements": "This method missed its check: for six elements, differences between mean shifts were 0.32 V off, where 0.25 was allowed and predicting no change gives 0.44. That supports a large change's direction, and not its size. The other quantities are unchecked. No measured shift was compared for Nb. No measured shift was compared for P.", "limits": "There is no silicon channel, gate metal or fixed charge, and the layer was put at the interface by hand. The potentials have no explicit long-range electrostatics. PET-MAD's energies favour large dipoles more than r²SCAN's do, so it probably exaggerates differences between layers. The slab's free faces can set its gap. The melt's height is fixed by an assumed volume for each oxide, which the added thickness mostly repeats.", "zero_of_the_shifts": "The blank only adds HfO₂ to HfO₂, which should shift nothing, yet its vacuum step lies 0.26 ± 0.05 V from that of the stack with no layer, for an unknown cause. So the zero of these shifts is unsure by about that much, and those from the blank were mostly more negative than the measured ones.", "threshold_shift_of_all_cells_V": {"mean": -0.595, "standard_error": 0.086, "cells": 114, "mean_from_the_stack_with_no_layer": -0.318}, "r2SCAN": {"vacuum_step_hafnia_less_silica_eV": -1.287, "slab_gap_eV": 3.393, "highest_filled_state_shares": {"O": 0.96, "Si": 0.0, "Hf": 0.04, "Nb": 0.0, "P": 0.0}, "lowest_empty_state_shares": {"O": 0.33, "Si": 0.0, "Hf": 0.02, "Nb": 0.63, "P": 0.01}, "threshold_shift_V": -0.716, "largest_force_left_eV_per_angstrom": 0.087, "dopants": {"Nb": {"effective_coordination_number": 4.83, "oxygen_bond_angstrom": 1.946, "share_of_its_oxygens_on_Si": 0.1, "share_of_its_oxygens_on_Hf": 0.4}, "P": {"effective_coordination_number": 3.96, "oxygen_bond_angstrom": 1.536, "share_of_its_oxygens_on_Si": 0.08, "share_of_its_oxygens_on_Hf": 0.71}}, "strongest_Bragg_peak_of_the_outermost": {"Hf": 1.0, "Si": 0.56}, "fewest_bonds_to_cut_to_part_the_films": 6, "Si_O_Si_bridges": 45, "oxygens_on_one_Si": 6, "O_O_bonds": 0}, "structure_from_the_learned_potentials": {"cell_angstrom": [10.5, 10.5, 31.0], "elements": "O O Si O Si Si Si O O O O Si O O O O O O O Si O Si O Si O Si Si O O Si O Si O O O O O Si O O Si O Si Si O O Si O O O O Si Si O O O Si O Si O O O O O O O O Si O Si Si O Hf O O Hf O Hf O O Hf O Hf O O O O O Hf Hf O O Hf O O O O Hf O O Hf O O O O O O O Hf Hf O O O O Hf O Hf O Hf Hf O O Hf Hf Hf O O Hf O O Hf O Hf O O O O Hf O Hf O O O O O Nb O O P O P O O O P P Nb P O O O O O O O P O O O O O O", "tags": "0111000110110110100101010110110110111100010001011111101100011000100111012211111112222121122112112121121111221221212222211222112122222111221121211111111111111111111111111111", "positions_angstrom": [[1.367, 3.552, 9.3], [1.938, 4.994, 11.418], [6.886, 4.877, 9.783], [5.444, 3.892, 12.715], [2.68, 0.043, 7.505], [1.785, 3.06, 7.803], [7.221, 2.867, 6.188], [5.428, 9.536, 15.877], [9.015, 8.725, 11.1], [1.906, 1.447, 7.736], [6.478, 8.247, 11.247], [5.076, 8.202, 12.058], [5.672, 4.278, 8.892], [2.472, 10.054, 14.432], [4.704, 6.951, 13.007], [3.459, 10.0, 8.851], [1.332, 3.568, 14.175], [0.466, 3.497, 6.878], [2.461, 7.602, 8.83], [0.466, 2.586, 13.214], [6.526, 1.433, 5.787], [3.46, 6.576, 14.0], [8.234, 2.994, 7.541], [7.573, 9.364, 10.828], [9.153, 5.465, 6.811], [6.713, 4.628, 12.095], [2.889, 3.576, 14.676], [6.089, 9.77, 7.021], [7.442, 0.053, 11.923], [6.216, 0.246, 12.962], [8.081, 5.749, 9.129], [0.118, 8.732, 11.066], [1.0, 2.554, 11.689], [5.876, 3.805, 6.401], [0.454, 1.118, 13.796], [0.638, 7.213, 11.067], [6.194, 5.746, 11.01], [1.974, 3.499, 10.815], [10.291, 7.312, 8.124], [7.688, 7.738, 7.599], [4.943, 3.433, 7.712], [10.485, 9.404, 14.829], [8.811, 6.591, 7.931], [9.366, 3.856, 6.658], [3.839, 0.305, 6.357], [3.858, 8.397, 10.992], [5.399, 0.698, 6.753], [3.509, 2.952, 11.043], [8.336, 2.931, 18.108], [7.699, 5.095, 13.29], [2.049, 6.872, 13.248], [1.109, 6.153, 12.163], [9.225, 4.701, 13.635], [5.242, 8.067, 8.811], [7.472, 3.776, 10.88], [10.241, 5.649, 12.848], [3.756, 8.474, 9.382], [8.5, 3.417, 5.269], [6.584, 8.789, 8.188], [5.354, 1.392, 12.254], [9.552, 4.79, 15.232], [1.533, 9.385, 7.208], [3.312, 3.668, 7.501], [7.314, 9.8, 9.237], [5.231, 9.468, 13.075], [0.505, 9.265, 9.601], [5.182, 1.82, 7.944], [1.002, 10.124, 13.782], [3.538, 2.458, 13.69], [4.433, 2.69, 12.375], [1.046, 8.33, 8.387], [0.802, 9.528, 12.293], [8.361, 9.619, 24.197], [4.863, 0.554, 25.724], [5.492, 6.402, 19.556], [10.299, 0.053, 21.216], [1.585, 9.76, 22.098], [3.394, 9.296, 15.984], [7.054, 8.143, 21.114], [5.132, 1.473, 21.785], [0.93, 3.245, 20.263], [10.108, 5.486, 23.915], [1.356, 4.367, 24.201], [3.111, 0.231, 23.912], [3.109, 5.478, 23.906], [1.303, 5.367, 16.417], [10.111, 0.236, 23.904], [4.658, 1.661, 18.952], [2.612, 4.396, 17.733], [6.611, 6.954, 25.297], [1.359, 0.553, 25.725], [4.617, 4.15, 18.857], [3.054, 1.224, 21.92], [1.356, 2.995, 25.675], [1.452, 2.948, 18.44], [9.657, 8.023, 20.972], [4.856, 2.996, 25.679], [8.278, 4.844, 18.886], [3.108, 2.952, 23.719], [8.162, 6.877, 19.361], [6.346, 6.051, 21.461], [8.358, 5.806, 25.731], [3.136, 2.996, 20.92], [1.203, 4.489, 22.108], [3.476, 7.503, 15.307], [8.422, 10.302, 22.062], [10.109, 8.209, 23.718], [6.61, 8.208, 23.714], [5.398, 2.936, 20.419], [10.11, 6.956, 25.303], [4.86, 5.805, 25.72], [4.315, 6.876, 21.65], [10.111, 2.96, 23.717], [9.542, 0.116, 17.374], [3.111, 6.951, 25.294], [3.11, 8.204, 23.71], [10.111, 1.703, 25.299], [6.612, 0.235, 23.907], [6.611, 1.701, 25.302], [3.017, 5.262, 21.448], [6.933, 4.328, 20.374], [8.361, 0.553, 25.725], [1.36, 9.618, 24.196], [3.11, 1.701, 25.303], [10.227, 6.088, 21.756], [4.964, 4.49, 21.969], [8.359, 8.248, 25.67], [3.049, 8.416, 21.379], [4.859, 8.246, 25.668], [8.362, 2.995, 25.673], [4.859, 4.363, 24.2], [6.611, 5.482, 23.909], [8.36, 4.37, 24.202], [4.125, 5.976, 17.44], [4.686, 9.551, 22.13], [8.29, 5.786, 22.155], [1.362, 8.246, 25.669], [4.861, 9.617, 24.196], [1.058, 1.65, 21.606], [6.479, 10.341, 21.335], [1.362, 5.805, 25.726], [10.396, 8.03, 18.238], [6.605, 2.956, 23.722], [9.74, 1.58, 19.907], [2.316, 8.108, 19.349], [8.348, 1.217, 18.622], [7.901, 9.127, 15.9], [5.484, 9.83, 19.569], [6.782, 10.213, 15.87], [9.667, 5.343, 17.585], [1.18, 8.814, 18.624], [6.847, 0.493, 14.485], [9.452, 3.157, 13.24], [9.903, 4.694, 20.262], [5.254, 5.511, 18.339], [8.316, 8.152, 20.185], [9.806, 9.012, 16.496], [4.317, 0.193, 19.082], [8.295, 9.532, 19.524], [7.021, 1.442, 20.048], [3.225, 0.058, 20.22], [3.54, 5.017, 14.342], [1.683, 6.921, 21.729], [7.002, 0.66, 17.037], [6.607, 5.211, 17.683], [10.315, 5.669, 16.268], [3.14, 3.228, 16.203], [10.042, 7.099, 15.838], [3.752, 10.18, 17.792], [0.715, 9.984, 19.484], [1.542, 9.209, 17.124], [2.17, 5.074, 19.681]]}, "structure_after_r2SCAN": {"cell_angstrom": [10.5, 10.5, 31.0], "elements": "O O Si O Si Si Si O O O O Si O O O O O O O Si O Si O Si O Si Si O O Si O Si O O O O O Si O O Si O Si Si O O Si O O O O Si Si O O O Si O Si O O O O O O O O Si O Si Si O Hf O O Hf O Hf O O Hf O Hf O O O O O Hf Hf O O Hf O O O O Hf O O Hf O O O O O O O Hf Hf O O O O Hf O Hf O Hf Hf O O Hf Hf Hf O O Hf O O Hf O Hf O O O O Hf O Hf O O O O O Nb O O P O P O O O P P Nb P O O O O O O O P O O O O O O", "tags": "0111000110110110100101010110110110111100010001011111101100011000100111012211111112222121122112112121121111221221212222211222112122222111221121211111111111111111111111111111", "positions_angstrom": [[1.367, 3.552, 9.3], [1.596, 4.994, 11.469], [6.837, 4.94, 9.785], [5.261, 4.042, 12.74], [2.68, 0.043, 7.505], [1.785, 3.06, 7.803], [7.221, 2.867, 6.188], [4.796, 9.817, 15.779], [8.908, 8.823, 11.09], [1.906, 1.447, 7.736], [6.395, 8.298, 11.32], [4.968, 8.237, 12.094], [5.672, 4.278, 8.892], [1.959, 10.15, 14.549], [4.597, 7.016, 13.095], [3.459, 10.0, 8.851], [1.103, 3.648, 14.063], [0.466, 3.497, 6.878], [2.461, 7.602, 8.83], [0.194, 2.679, 13.132], [6.526, 1.433, 5.787], [3.299, 6.646, 14.033], [8.234, 2.994, 7.541], [7.459, 9.43, 10.857], [9.153, 5.465, 6.811], [6.512, 4.768, 12.079], [2.604, 3.667, 14.714], [6.089, 9.77, 7.021], [7.247, 0.136, 11.93], [5.986, 0.352, 12.93], [8.081, 5.749, 9.129], [0.004, 8.801, 11.058], [0.824, 2.505, 11.65], [5.876, 3.805, 6.401], [0.003, 1.244, 13.781], [0.48, 7.271, 11.078], [6.038, 5.839, 10.925], [1.796, 3.524, 10.856], [10.291, 7.312, 8.124], [7.688, 7.738, 7.599], [4.943, 3.433, 7.712], [9.929, 9.531, 14.816], [8.811, 6.591, 7.931], [9.366, 3.856, 6.658], [3.839, 0.305, 6.357], [3.792, 8.37, 10.983], [5.399, 0.698, 6.753], [3.335, 3.075, 11.144], [7.617, 2.946, 18.19], [7.479, 5.323, 13.243], [1.948, 6.952, 13.195], [0.909, 6.237, 12.211], [8.982, 4.867, 13.598], [5.242, 8.067, 8.811], [7.348, 3.883, 10.944], [10.052, 5.896, 13.008], [3.756, 8.474, 9.382], [8.5, 3.417, 5.269], [6.584, 8.789, 8.188], [5.165, 1.527, 12.24], [9.164, 4.76, 15.214], [1.533, 9.385, 7.208], [3.312, 3.668, 7.501], [7.314, 9.8, 9.237], [5.014, 9.571, 13.017], [0.505, 9.265, 9.601], [5.182, 1.82, 7.944], [0.525, 10.236, 13.828], [3.406, 2.572, 13.813], [4.255, 2.818, 12.466], [1.046, 8.33, 8.387], [0.562, 9.619, 12.334], [7.541, 9.49, 24.242], [4.043, 0.426, 25.77], [4.776, 6.435, 19.608], [9.517, -0.041, 21.224], [0.771, 9.656, 22.136], [2.834, 9.31, 16.052], [6.298, 8.145, 21.145], [4.346, 1.444, 21.832], [0.144, 3.176, 20.291], [9.288, 5.358, 23.961], [0.537, 4.239, 24.246], [2.291, 0.102, 23.958], [2.289, 5.35, 23.952], [0.628, 5.524, 16.619], [9.291, 0.108, 23.95], [3.888, 1.656, 19.019], [1.874, 4.386, 17.82], [5.791, 6.826, 25.343], [0.539, 0.424, 25.771], [3.85, 4.179, 18.969], [2.269, 1.17, 21.982], [0.536, 2.866, 25.721], [0.675, 2.934, 18.453], [8.903, 8.018, 21.02], [4.036, 2.868, 25.725], [7.517, 4.876, 18.916], [2.289, 2.824, 23.764], [7.428, 6.914, 19.368], [5.549, 6.043, 21.519], [7.538, 5.678, 25.777], [2.336, 2.946, 20.982], [0.382, 4.405, 22.158], [3.218, 7.578, 15.333], [7.633, 10.273, 22.122], [9.29, 8.081, 23.764], [5.79, 8.079, 23.76], [4.645, 2.924, 20.481], [9.291, 6.828, 25.349], [4.04, 5.677, 25.766], [3.505, 6.807, 21.688], [9.291, 2.832, 23.763], [8.859, 0.121, 17.412], [2.291, 6.823, 25.339], [2.29, 8.076, 23.756], [9.292, 1.574, 25.344], [5.792, 0.107, 23.953], [5.791, 1.572, 25.348], [2.212, 5.179, 21.516], [6.166, 4.34, 20.418], [7.541, 0.425, 25.77], [0.54, 9.49, 24.242], [2.29, 1.573, 25.349], [9.436, 6.036, 21.814], [4.176, 4.427, 22.02], [7.54, 8.12, 25.716], [2.246, 8.344, 21.419], [4.039, 8.118, 25.714], [7.542, 2.866, 25.718], [4.04, 4.235, 24.246], [5.791, 5.354, 23.954], [7.54, 4.242, 24.248], [3.356, 6.007, 17.54], [3.876, 9.496, 22.181], [7.487, 5.818, 22.192], [0.542, 8.118, 25.715], [4.042, 9.489, 24.242], [0.29, 1.556, 21.628], [5.698, 10.347, 21.43], [0.542, 5.677, 25.772], [9.668, 8.065, 18.207], [5.785, 2.828, 23.767], [8.998, 1.546, 19.959], [1.556, 8.05, 19.379], [7.605, 1.224, 18.675], [7.251, 9.188, 15.892], [4.774, 9.846, 19.655], [6.208, 10.342, 15.842], [8.837, 5.373, 17.533], [0.469, 8.804, 18.628], [6.473, 0.636, 14.496], [9.241, 3.381, 13.039], [9.118, 4.67, 20.294], [4.494, 5.529, 18.413], [7.563, 8.159, 20.23], [9.176, 9.075, 16.464], [3.589, 0.18, 19.169], [7.605, 9.558, 19.602], [6.286, 1.451, 20.117], [2.473, 0.014, 20.266], [3.307, 5.096, 14.425], [0.88, 6.848, 21.774], [6.382, 0.753, 17.047], [5.824, 5.195, 17.733], [9.648, 5.738, 16.321], [2.578, 3.339, 16.266], [9.329, 7.139, 15.816], [3.104, 10.121, 17.867], [0.014, 9.968, 19.501], [0.888, 9.19, 17.142], [1.378, 5.024, 19.75]]}, "notes_on_the_results": {"note": "This is one small cell. Its step scatters from cell to cell by 0.6 to 1.2 V, depending on the layer, so only the mean of many is a prediction. A state's shares are as the DFT code divides it among the atoms, and another division would give other shares. In 30 of the 114 cells in the mean, cutting 3 bonds or fewer would part the two films. The other 84 have a mean shift of −0.62 ± 0.10 V."}, "run_times": ["melt and quench of 2 cells with the learned potential PET-MAD, 64 runs (172 atoms): 2,128 to 6,033 s each on 4 vCPUs (AMD EPYC, Intel Xeon).", "r²SCAN relaxation, 127 runs (172 atoms): 105 to 955 s each on 16 vCPUs (AMD EPYC, Intel Xeon).", "HSE06 single point, 3 runs (172 atoms): 422 to 523 s each on 16 vCPUs (AMD EPYC, Intel Xeon)."]}